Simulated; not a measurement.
{"material": "V2C", "space_group": "Pbcn (60)", "method": "Plane-wave PAW DFT in our DFT code, on a perfect, fully ordered crystal, which may really be disordered, or stable only at another pressure or temperature. The main method, r²SCAN, relaxed it at 0 K within its space group, and searched its primitive cell for a lower electronic or magnetic state. Its Fermi surface is in r²SCAN, PBEsol, LAK (the meta-GGA of Lebeda, Aschebrock and Kümmel) and HSE06, all from that structure and any moments, with no further search. Spin–orbit coupling is left out unless it's named. The interpolated bands were cut into sheets at a row of energies, for a thermal mean at 295 K, and Chambers's formula was summed over the electrons' semiclassical orbits on them, without magnetic breakdown. Except in any section on phonons, the scattering isn't calculated. Every state is assumed to have either the same mean free path λ or the same relaxation time, whose size then cancels from the weak-field Hall coefficient.", "definitions": "The Hall tensor R is that of E = (R B) × J, and is negative for electrons. Its mean is a third of its trace. The Hall density is 1/|eR|, from that mean, and counts the carriers only for a single round pocket. ρλ is the resistivity times an equal path, and its mean is that of the mean conductivity. The Hall mobility is the size of the mean R over the mean resistivity, so in an anisotropic metal it mixes directions. It's left out where the anisotropy is extreme, or puts it above the mobility for every choice of axes. The ballistic conductance is per area of the named plane. x lies along a, y in the plane of a and b, and z at right angles to both.", "tests": "Our tests, as shares of a Hall tensor's largest component (or of 0.5e-10 m³/C, if that is more), for assumed scattering: in the main method, finer meshes and sheets moved about 4,000 metals' tensors at 0 K by a median 0.3%, about one in 100 by over 10%, and the worst by 56%. Our own sum over the triangles stands in for the orbits where the usual sheets failed, where ρλ differs over tenfold between directions, or where the tensors at 0 and 295 K lie very far apart. In PBEsol, VASP with BoltzTraP2 repeated 131 cells of up to 8 atoms within a median 2.5% for equal paths and 5% for equal times, though a tenth were over about 20% off, and the worst 73%. The finer settings moved the mean transverse magnetoresistance at 100 T nm by a median 0.3% of itself and up to 20%, where it's over 0.001%. HSE06's k-mesh is twice as coarse as the others', and neither it nor the phonons' meshes were tested.", "lab_check": "Our Hall coefficients missed their lab check, which was fixed beforehand for equal paths. In 15 nonmagnetic compounds at room temperature, two of them silicides and none an aluminide, the main method's differed from the measured ones by a median 59%, with one sign wrong, and 5 of 14 elements' signs were wrong too. For equal times the compounds' differed by 57%, with no sign wrong. With the phonons' own scattering they differed by 39%, with no sign wrong, in the 14 that gave a value. Most of the measurements are of films or were read off figures, and three doubtful ones were left out. Other studies of three of our worst misses, which we looked for only afterwards, differ from those used by up to tenfold and lie nearer to ours, so these figures may overstate our errors up to twofold.", "doubts": ["Some of these results are doubtful; see the notes after them."], "with_the_phonons'_scattering": "Its phonons weren't calculated, so its stability is unchecked too.", "Hall_coefficient_at_295_K_for_assumed_scattering_1e-10_m3_C": {"r²SCAN": {"equal_mean_free_paths": {"field along a": 8.29, "field along b": 2.06, "field along c": 5.01, "mean": 5.12}, "equal_relaxation_times": {"field along a": 6.75, "field along b": 0.102, "field along c": 3.44, "mean": 3.43}}, "PBEsol": {"equal_mean_free_paths": {"field along a": 7.35, "field along b": 2.53, "field along c": 4.54, "mean": 4.81}, "equal_relaxation_times": {"field along a": 5.46, "field along b": 0.206, "field along c": 1.88, "mean": 2.51}}, "LAK": {"equal_mean_free_paths": {"field along a": 8.88, "field along b": 2.04, "field along c": 5.24, "mean": 5.39}, "equal_relaxation_times": {"field along a": 7.94, "field along b": 0.427, "field along c": 4.44, "mean": 4.27}}, "HSE06": {"equal_mean_free_paths": {"field along a": 9.64, "field along b": 2.94, "field along c": 5.99, "mean": 6.19}, "equal_relaxation_times": {"field along a": 9.14, "field along b": 1.31, "field along c": 6.69, "mean": 5.71}}}, "its_mean_for_equal_paths": {"sign": "All 4 methods with a value have it positive, though they share that assumption.", "range_across_methods_1e-10_m3_C": 1.38, "as_percent_of_their_mean_size": 26.0}, "from_that_mean": {"r²SCAN": {"sign": "as of holes", "Hall_density_1e22_per_cm3": 1.22, "Hall_density_per_atom": 0.132, "Hall_mobility_for_each_nm_of_path_cm2_V_s": 2.61}, "PBEsol": {"sign": "as of holes", "Hall_density_1e22_per_cm3": 1.3, "Hall_density_per_atom": 0.14, "Hall_mobility_for_each_nm_of_path_cm2_V_s": 2.61}, "LAK": {"sign": "as of holes", "Hall_density_1e22_per_cm3": 1.16, "Hall_density_per_atom": 0.125, "Hall_mobility_for_each_nm_of_path_cm2_V_s": 2.65}, "HSE06": {"sign": "as of holes", "Hall_density_1e22_per_cm3": 1.01, "Hall_density_per_atom": 0.109, "Hall_mobility_for_each_nm_of_path_cm2_V_s": 2.73}}, "by_band_in_r²SCAN_for_equal_paths": {"about": "The bands near the Fermi level, upwards in energy, but for those with next to no part. Two that a screw axis sticks together on a face of the zone count as one.", "bands": [{"percent_of_the_conductivity": 0.1, "part_of_the_mean_Hall_coefficient_1e-10_m3_C": 0.065}, {"percent_of_the_conductivity": 56.8, "part_of_the_mean_Hall_coefficient_1e-10_m3_C": 8.61}, {"percent_of_the_conductivity": 43.1, "part_of_the_mean_Hall_coefficient_1e-10_m3_C": -3.55}]}, "magnetoresistance": {"about": "The rise of the resistivity in a field, in % and to no finer than 0.001, for equal paths. It depends only on the field times the path. A mean is over fields and currents along x, y and z. These values have no lab check.", "transverse_mean": {"r²SCAN": {"100 T nm": 1.9, "1000 T nm": 61.0}, "PBEsol": {"100 T nm": 1.8, "1000 T nm": 61.0}, "LAK": {"100 T nm": 1.9, "1000 T nm": 63.0}, "HSE06": {"100 T nm": 2.2, "1000 T nm": 74.0}}, "longitudinal_mean": {"r²SCAN": {"100 T nm": 0.99, "1000 T nm": 27.0}, "PBEsol": {"100 T nm": 0.86, "1000 T nm": 22.0}, "LAK": {"100 T nm": 1.1, "1000 T nm": 30.0}, "HSE06": {"100 T nm": 1.4, "1000 T nm": 34.0}}, "in_r²SCAN_at_100_T_nm": {"field along x": {"current along x": 0.66, "current along y": 2.0, "current along z": 1.5}, "field along y": {"current along x": 2.4, "current along y": 1.4, "current along z": 2.3}, "field along z": {"current along x": 1.0, "current along y": 2.0, "current along z": 0.88}}}, "Fermi_surface": {"r²SCAN": {"rho_lambda_1e-16_ohm_m2": {"along a": 17.4, "along b": 27.2, "along c": 17.0, "mean": 19.6}, "mean_speed_1e5_m_s": 2.52, "ballistic_conductance_1e15_S_m2": {"(001)": 0.418, "(100)": 0.41, "(010)": 0.311, "(110)": 0.379, "(101)": 0.418, "(011)": 0.372, "(111)": 0.391}}, "PBEsol": {"rho_lambda_1e-16_ohm_m2": {"along a": 15.9, "along b": 24.9, "along c": 16.7, "mean": 18.4}, "mean_speed_1e5_m_s": 2.3, "ballistic_conductance_1e15_S_m2": {"(001)": 0.43, "(100)": 0.449, "(010)": 0.331, "(110)": 0.411, "(101)": 0.44, "(011)": 0.394, "(111)": 0.416}}, "LAK": {"rho_lambda_1e-16_ohm_m2": {"along a": 18.1, "along b": 28.8, "along c": 17.4, "mean": 20.4}, "mean_speed_1e5_m_s": 2.65, "ballistic_conductance_1e15_S_m2": {"(001)": 0.405, "(100)": 0.393, "(010)": 0.298, "(110)": 0.364, "(101)": 0.403, "(011)": 0.358, "(111)": 0.376}}, "HSE06": {"rho_lambda_1e-16_ohm_m2": {"along a": 20.2, "along b": 31.9, "along c": 19.4, "mean": 22.6}, "mean_speed_1e5_m_s": 3.4, "ballistic_conductance_1e15_S_m2": {"(001)": 0.365, "(100)": 0.352, "(010)": 0.269, "(110)": 0.327, "(101)": 0.363, "(011)": 0.323, "(111)": 0.338}}}, "at_0_K": {"Hall_coefficient_1e-10_m3_C": {"r²SCAN": {"equal_mean_free_paths": {"field along a": 9.16, "field along b": 2.16, "field along c": 5.45, "mean": 5.59}, "equal_relaxation_times": {"field along a": 6.93, "field along b": 0.266, "field along c": 3.56, "mean": 3.59}}}, "largest_change_of_a_component_with_finer_meshes_and_sheets_in_r²SCAN": {"equal_mean_free_paths": {"1e-10_m3_C": 0.017, "percent_of_the_largest_component": 0.2}, "equal_relaxation_times": {"1e-10_m3_C": 0.012, "percent_of_the_largest_component": 0.2}}}, "copper_calculated_likewise": {"Hall_coefficient_at_295_K_1e-10_m3_C": {"with_the_phonons'_scattering": {"r²SCAN": -0.399, "PBEsol": -0.389, "RPBE": -0.477}, "equal_mean_free_paths": {"r²SCAN": -0.357, "PBEsol": -0.358, "LAK": -0.35, "HSE06": -0.375}, "equal_relaxation_times": {"r²SCAN": -0.452, "PBEsol": -0.453, "LAK": -0.444, "HSE06": -0.472}}, "transverse_magnetoresistance_at_100_T_nm_percent": {"r²SCAN": 0.027, "PBEsol": 0.027, "LAK": 0.027, "HSE06": 0.028}}, "structure_in_r²SCAN": {"conventional_cell": {"lengths_A": [4.5107, 5.7382, 5.0019], "angles_deg": [90.0, 90.0, 90.0]}, "primitive_vectors_A": [[4.5107, 0.0, 0.0], [0.0, 5.7382, 0.0], [0.0, 0.0, 5.0019]], "fractional_sites": [["V", 0.2427, 0.1168, 0.0758], ["V", 0.2573, 0.3832, 0.5758], ["V", 0.7573, 0.1168, 0.4242], ["V", 0.7427, 0.3832, 0.9242], ["V", 0.7573, 0.8832, 0.9242], ["V", 0.7427, 0.6168, 0.4242], ["V", 0.2427, 0.8832, 0.5758], ["V", 0.2573, 0.6168, 0.0758], ["C", 0.0, 0.3745, 0.25], ["C", 0.5, 0.1255, 0.75], ["C", 0.0, 0.6255, 0.75], ["C", 0.5, 0.8745, 0.25]]}, "notes_on_the_results": {"doubts": ["In HSE06 the program warned of a possible lower state, with a gap or unpaired spins, though true metals can get that warning too. None was searched for."]}, "run_times": ["r²SCAN relaxation of the crystal, with a search for lower electronic states, in our DFT code (12 atoms): 214 s on 32 vCPUs (Intel Xeon).", "r²SCAN Fermi sheets at 295 K, with their orbits in a magnetic field, in our DFT code (12 atoms): 476 s on 16 vCPUs (AMD EPYC 9755).", "r²SCAN Fermi sheets at 0 K, with their orbits in a magnetic field, in our DFT code, 2 runs (12 atoms): 21 to 77 s each on 16 vCPUs (AMD EPYC, Intel Xeon).", "PBEsol Fermi sheets at 295 K, with their orbits in a magnetic field, in our DFT code (12 atoms): 228 s on 16 vCPUs (Intel Xeon).", "LAK Fermi sheets at 295 K, with their orbits in a magnetic field, in our DFT code (12 atoms): 138 s on 16 vCPUs (AMD EPYC).", "HSE06 Fermi sheets at 295 K, with their orbits in a magnetic field, in our DFT code (12 atoms): 230 s on 16 vCPUs (AMD EPYC)."]}